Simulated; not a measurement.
{"formula": "FeV2O6", "space_group": "P-1", "property": "relaxed structure and formation energy", "method": {"name": "r²SCAN+U (U = 2.5 eV on Fe and 1 eV on V)", "program": "dft", "known_error": "On oxides and halides with a U in our tests, it missed measured formation enthalpies by 0.03 eV per atom and volumes by 1% on average. Its competing phases and elements may have used any of our builds. Put on one zero, their energies agreed within 0.13 meV per atom in nine of ten, but about one magnetic run in fifty ended in another state."}, "notes": ["A learned potential took the relaxation's first steps, and DFT finished it. No distortion of lower symmetry was looked for, except any that an order of spins or orbitals brings, so the crystal may be unstable against one.", "The hull is built from a list of measured and predicted phases of these elements, in the same method. Most of those were relaxed by a learned potential and then loosely by DFT, which in a few left the potential's cell as it was.", "The energies of the metals with a U, and of O₂, F₂ and Cl₂, each have a shift that is fitted to measured formation enthalpies.", "A label such as Fe1 counts that element's sites, in the structure's order.", "The formation energy is relative to Fe's fitted energy, V's fitted energy and O₂'s fitted energy.", "Its gap is called direct or indirect in the zone of the magnetic cell, which is twice as large as the crystal's primitive cell and folds its bands.", "In our tests on oxides, the gap in r²SCAN with a U missed measured ones by 0.5 eV on average, and was about as often too wide as too narrow.", "r²SCAN+U can choose the wrong magnetic order, or give one to a crystal that really has none."], "caution": "Some of these results are doubtful; see the notes after them.", "values": {"formation_energy_eV_per_atom": -2.177, "energy_above_hull_meV_per_atom": 26, "band_gap_eV": 1.01, "gap_is_direct": false, "least_direct_gap_eV": 1.05, "density_g_per_cm3": 4.16, "volume_Å3_per_atom": 11.25, "magnetic_order": "antiferromagnetic", "kind_of_order_is_decided_in_this_method": true, "net_moment_μB_per_formula_unit": 0.0, "dimensions_of_bonding": 3, "is_polar": false, "nearest_neighbours_Å": {"V–O": 1.61, "Fe–O": 2.01}, "neighbours": {"Fe1": "6 O (2 at 2.01, 2 at 2.07 and 2 at 2.08 Å) [FeO₆ octahedron, angles 86 to 94°]", "Fe2": "6 O at 2.04 to 2.18 Å [FeO₆ octahedron, angles 81 to 104°]", "V1": "4 O (1 at 1.67, 1 at 1.68 and 2 at 1.78 Å) [VO₄ tetrahedron, angles 105 to 114°]", "V2": "6 O at 1.62 to 2.37 Å [VO₆ octahedron, uneven bonds, angles 74 to 102°]", "V3": "6 O (5 at 1.61 to 2.10 and 1 at 2.42 Å) [VO₆ octahedron, uneven bonds, angles 74 to 103°]", "O1, O2 and O3": "1 V at 1.68 to 1.72 Å and 2 Fe at 2.04 to 2.11 Å", "O4": "3 V (1 at 1.67, 1 at 2.37 and 1 at 2.42 Å)", "O5 and O6": "3 V at 1.78 to 2.12 Å", "O7 and O8": "1 V at 1.61 to 1.62 Å and 1 Fe at 2.01 to 2.12 Å (V–O–Fe 147 to 149°)", "O9": "2 V at 1.86 and 1.87 Å (120° apart) and 1 Fe at 2.18 Å"}, "shortest_distances_of_other_pairs_Å": {"Fe–Fe": 2.94, "V–V": 3.22, "Fe–V": 3.4}, "lowest_mixture_of_other_formulas": [{"formula": "Fe2V4O13", "space_group": "P2_1/c", "share_of_atoms": 0.528, "formation_energy_eV_per_atom": -2.169, "structure_is_from": "the Materials Project"}, {"formula": "VO2", "space_group": "P2_1/c", "share_of_atoms": 0.333, "formation_energy_eV_per_atom": -2.465, "structure_is_from": "our own calculations"}, {"formula": "Fe2O3", "space_group": "R-3c", "share_of_atoms": 0.139, "formation_energy_eV_per_atom": -1.703, "structure_is_from": "the Materials Project"}], "energy_above_that_mixture_meV_per_atom": 26}, "measured": ["Measured on Fe(VO3)2 (phase not stated): formation enthalpy -1899 kJ/mol, or -2.187 eV/atom (298 K).", "Measured on Fe(VO3)2 (phase not stated): formation enthalpy -1899 kJ/mol (298 K)."], "structure": {"cell": {"a": 4.849, "b": 7.239, "c": 8.864, "alpha": 102, "beta": 89.95, "gamma": 93.77}, "sites": [["Fe", "1a", 0, 0, 0], ["Fe", "2i", 0.012, 0.0168, 0.6679], ["V", "2i", 0.1214, 0.5803, 0.7632], ["V", "2i", 0.4579, 0.7107, 0.106], ["V", "2i", 0.4589, 0.7109, 0.4697], ["O", "2i", 0.1083, 0.8173, 0.7989], ["O", "2i", 0.1741, 0.8421, 0.4801], ["O", "2i", 0.1773, 0.8438, 0.1406], ["O", "2i", 0.1975, 0.5234, 0.2525], ["O", "2i", 0.3001, 0.5276, 0.9229], ["O", "2i", 0.3, 0.524, 0.5855], ["O", "2i", 0.3446, 0.1676, 0.9907], ["O", "2i", 0.3454, 0.1691, 0.3934], ["O", "2i", 0.3691, 0.2203, 0.7018]], "relaxed_in": "r²SCAN+U (U = 2.5 eV on Fe and 1 eV on V)", "before_relaxation": {"source": "a guess, made by putting other elements into another crystal's structure, and relaxing or resizing it with learned potentials", "space_group": "P-1", "cell": {"a": 4.822, "b": 7.182, "c": 8.83, "alpha": 102.19, "beta": 90.16, "gamma": 94.53}, "sites": [["Fe", "1a", 0, 0, 0], ["Fe", "2i", 0.0129, 0.0183, 0.6618], ["V", "2i", 0.1141, 0.5803, 0.7644], ["V", "2i", 0.4551, 0.7117, 0.1114], ["V", "2i", 0.4614, 0.7098, 0.4695], ["O", "2i", 0.1032, 0.8213, 0.8011], ["O", "2i", 0.1753, 0.8464, 0.4831], ["O", "2i", 0.1801, 0.8561, 0.1418], ["O", "2i", 0.2104, 0.5349, 0.2495], ["O", "2i", 0.2966, 0.5279, 0.9222], ["O", "2i", 0.3, 0.5232, 0.5887], ["O", "2i", 0.3284, 0.1674, 0.9851], ["O", "2i", 0.3344, 0.167, 0.3907], ["O", "2i", 0.3503, 0.2135, 0.6974]]}}, "notes_on_the_results": {"notes": ["Through its 6 O, Fe1 shares edges with 2 Fe, and corners with 6 V. Through its 6 O, Fe2 shares edges with 2 Fe, and corners with 7 V. Through its 4 O, V1 shares corners with 2 Fe and 6 V (V–O–V 121 to 134°). Through their 6 O, V2 and V3 each share edges with 2 V, and corners with 4 Fe and 3 V (V–O–V 121 to 134°).", "Another structure of this formula, one from the Materials Project in space group C2/c, lies 11 meV per atom below the crystal. That structure has a formation energy of −2.188 eV per atom and 13.6 Å³ per atom, and is listed with 18 atoms in its primitive cell. On its own mesh of k-points, that structure's gap is 1.2 eV in r²SCAN+U (a full calculation may find another magnetic order, and a gap that differs by about 1 eV).", "Occupations of the d shells' natural orbitals, out of 1 for each spin, with U = 2.5 eV on Fe and 1 eV on V: Fe1, majority 0.99 × 3, 0.97, 0.96 and minority 0.91, 0.13, 0.11, 0.04 × 2; Fe2, majority 1.00, 0.99 × 2, 0.98, 0.97 and minority 0.92, 0.13, 0.10, 0.04, 0.03; V1, majority 0.36 × 2, 0.33, 0.30, 0.28 and minority 0.36, 0.35, 0.32, 0.29, 0.25; V2, majority 0.38, 0.34, 0.31, 0.30, 0.27 and minority 0.37, 0.35, 0.31, 0.28, 0.26. Other sites are left out.", "The electrons with a U may settle in several states, and this is the lowest that a search found in this cell."]}, "run_times": {"relaxation_and_ground_state": ["The learned potential PET-OMat, first guess at the structure, which DFT may not use (27 atoms): 9 s on 4 vCPUs (Intel Xeon).", "r²SCAN+U single point, 35 runs: from 17 s (27 atoms, 72 k-points, spin-polarised, light settings) to 3.9 min (54 atoms, 96 k-points, spin-polarised) on 16 vCPUs, summing to 45 min.", "r²SCAN+U search for the lowest filling of the orbitals (27 atoms, 12 k-points, spin-polarised, light settings): 6.0 min on 4 vCPUs (AMD EPYC).", "r²SCAN+U search for the lowest filling of the orbitals (54 atoms, 8 k-points, spin-polarised, light settings): 2.6 min on 16 vCPUs (Intel Xeon).", "r²SCAN+U relaxation, 4 runs (spin-polarised): from 2.4 min (27 atoms, 72 k-points, 8 steps) to 7.6 min (54 atoms, 96 k-points, 6 steps) on 16 vCPUs (Intel Xeon), summing to 16 min.", "r²SCAN+U single point with band energies, 2 runs (54 atoms, 96 k-points, spin-polarised): 4.4 min (bands at 47 k-points) and 4.8 min (bands at 76 k-points) on 16 vCPUs (Intel Xeon).", "Together these used 20 vCPU-hours."]}}